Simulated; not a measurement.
{"title": "The residual resistivity of Ru (hcp) with Mo on sites of Ru, 3.1 for each 100 of all its sites", "composition, at.%": {"Ru": 96.9, "Mo": 3.1}, "the perfect crystal": "Ru (hcp), P6_3/mmc (194)", "series": ["The residual resistivity of Ru (hcp) with Mo on sites of Ru", "The residual resistivity of Ru (hcp) with defects, about 3 for each 100 of all the crystal's sites", "The residual resistivity of metals with Mo on sites of the host, about 3 for each 100 of all the crystal's sites"], "method": "The Kubo–Greenwood formula, summed by our own script on the levels and velocities of plane-wave PAW DFT in VASP 6.6.1, in r²SCAN, PBEsol and LDA, all on structures that PBEsol relaxed at 400 eV on 2×2×2 k-points. Each method has one self-consistent run on each cell, on 8 other inequivalent k-points, at 400 eV, with a Gaussian smearing of 0.1 eV and the PBE PAW datasets Mo and Ru. The runs have no spin, and no moments were tried. A periodic cell conducts perfectly by itself, so each one's conductivity, as a mean over directions, was summed with an added scattering rate η of 0.1 to 0.5 eV (a Lorentzian's half width), and fitted to 1/(ρ + aη) + cη. The result is the cells' mean ρ, and the extrapolation is our own. The atoms are at rest, so it leaves out phonons, as well as grain boundaries, surfaces, spin–orbit coupling and localisation beyond the cell.", "structures found by": "Three supercells of different shapes each had 192 Ru sites. In each, 6 random Ru atoms were replaced by Mo. Each cell was shaken and relaxed on the learned potential PET-MAD, and PBEsol then relaxed its atoms and its cell. The disorder is frozen in, and wasn't annealed. We didn't calculate whether the crystal would hold so much, or would hold it in this form, so a real film may instead have other defects, clusters or a second phase.", "our tests": "We compared about 680 of our results with about 3 defects for each 100 sites, in PBEsol, with the dilute limit by another method and program, which they needn't match exactly. In hosts with ample carriers, about 530 defects with no spin gave a median of 0.99 times that limit, with four fifths between 0.78 and 1.22 times, and all between 0.3 and 2.5. Another 70 weak scatterers, whose limit is under 5 µΩ·cm, gave 0.8 to 2.3 times, and 34 that were run with spin 0.2 to 1.9. In semimetals and other hosts with few carriers, 46 gave 0.1 to 3.3 times. That leaves out the cases that we call unresolved and ten whose guests lay in another place, and no larger amount was compared. The functionals share these errors, so their spread is no bound on them.", "lab check": "This method narrowly passed its lab check on crystals. r²SCAN (or PBEsol, for three with moments) was off by a factor of 1.32 on average, where our limit for passing is 1.35, against the measured residual resistivities of 21 crystals with 2 to 26% of vacancies or solutes. It gave 0.6 to 1.3 times the measured value, but 3.5 times for one nitride whose perfect crystal is unstable. It put in the right order all ten pairs that differ only in amount, and whose measured values differ by over 20%. None had interstitials or exchanged atoms, and none was of NiAl, TiN, Ru, Mo, Rh or Ir.", "results": {"r²SCAN": {"the residual resistivity, in µΩ·cm": 3.6, "the same from each cell alone, µΩ·cm": [3.7, 3.8, 3.4], "the same from η of 0.2 to 0.6 eV, µΩ·cm": 4.0, "the same for the perfect crystal, which should give zero, µΩ·cm": 0.3, "states at the Fermi level, per eV and atom": 0.79, "the perfect crystal's states there": 0.83}, "PBEsol": {"the residual resistivity, in µΩ·cm": 3.5, "the same from each cell alone, µΩ·cm": [3.5, 3.7, 3.3], "the same from η of 0.2 to 0.6 eV, µΩ·cm": 3.9, "the same for the perfect crystal, which should give zero, µΩ·cm": 0.3, "states at the Fermi level, per eV and atom": 0.83, "the perfect crystal's states there": 0.85}, "LDA": {"the residual resistivity, in µΩ·cm": 3.5, "the same from each cell alone, µΩ·cm": [3.6, 3.6, 3.3], "the same from η of 0.2 to 0.6 eV, µΩ·cm": 3.9, "the same for the perfect crystal, which should give zero, µΩ·cm": 0.3, "states at the Fermi level, per eV and atom": 0.83, "the perfect crystal's states there": 0.86}}, "the methods' range, as % of their mean": 3, "the resistivity over the number of defects for each 100 of all the sites, µΩ·cm": {"r²SCAN": 1.2, "PBEsol": 1.1, "LDA": 1.1}, "each element's rough share of the states at the Fermi level within the atoms' spheres, in r²SCAN, %": {"Ru": 97, "Mo": 3}, "the relaxed cells, in PBEsol": {"density, g/cm³": 12.6, "the perfect crystal's density, g/cm³": 12.7, "swelling over the perfect crystal with as many sites, % by volume (unsure by 0.5 points or more)": 0.4, "the largest principal strain of any cell against the perfect crystal, at equal volumes, % (unsure by up to 2 points)": 0.1, "rms move of the atoms from their sites, Å": 0.01, "shortest and typical distance from an atom of the first element to the nearest of the second, Å": {"Mo–Mo": [2.67, 3.72], "Mo–Ru": [2.6, 2.63], "Ru–Ru": [2.6, 2.62]}}, "the first cell": {"vectors, Å": [[5.381, -9.319, -8.482], [10.761, 0.0, 8.48], [-5.382, -9.321, 8.483]], "atoms, Å": [["Mo", 0.0, -7.77, 1.06], ["Mo", 6.73, -8.53, -1.02], ["Mo", 6.72, -10.11, -3.22], ["Mo", 5.39, -1.56, 3.18], ["Mo", 8.07, -3.1, 5.29], ["Mo", 1.35, -3.88, -1.06], ["Ru", 1.34, -14.76, 1.06], ["Ru", 2.68, -15.52, 3.17], ["Ru", 0.0, -12.43, 1.06], ["Ru", 1.35, -13.21, 3.18], ["Ru", 0.0, -12.42, 5.3], ["Ru", 1.36, -13.2, 7.41], ["Ru", -1.34, -10.1, 5.3], ["Ru", 0.0, -10.87, 7.43], ["Ru", -2.69, -7.76, 5.31], ["Ru", -1.34, -8.53, 7.41], ["Ru", 2.69, -17.08, 1.05], ["Ru", 4.03, -17.85, 3.18], ["Ru", 4.04, -14.75, 5.3], ["Ru", 5.38, -15.53, 7.42], ["Ru", 2.69, -12.43, 1.06], ["Ru", 4.04, -13.2, 3.18], ["Ru", 2.69, -12.42, 5.3], ["Ru", 4.04, -13.2, 7.42], ["Ru", 1.34, -10.11, 1.06], ["Ru", 2.69, -10.88, 3.18], ["Ru", 1.34, -10.1, 5.31], ["Ru", 2.69, -10.88, 7.42], ["Ru", 1.35, -10.09, 9.53], ["Ru", 2.7, -10.87, 11.65], ["Ru", 1.35, -8.55, 3.19], ["Ru", 0.0, -7.77, 5.29], ["Ru", 1.34, -8.54, 7.42], ["Ru", 0.0, -7.77, 9.54], ["Ru", 1.34, -8.53, 11.66], ["Ru", -1.36, -5.45, 5.31], ["Ru", 0.0, -6.22, 7.42], ["Ru", 4.03, -14.76, 1.06], ["Ru", 5.38, -15.53, 3.18], ["Ru", 2.69, -12.43, -3.18], ["Ru", 4.04, -13.21, -1.06], ["Ru", 6.73, -14.75, 5.3], ["Ru", 8.07, -15.53, 7.42], ["Ru", 5.38, -12.43, 1.07], ["Ru", 6.72, -13.2, 3.18], ["Ru", 5.38, -12.43, 5.3], ["Ru", 6.73, -13.2, 7.42], ["Ru", 5.38, -12.42, 9.53], ["Ru", 6.73, -13.2, 11.67], ["Ru", 4.03, -10.09, -3.18], ["Ru", 5.36, -10.88, -1.05], ["Ru", 4.04, -10.1, 1.07], ["Ru", 5.37, -10.87, 3.19], ["Ru", 4.04, -10.09, 5.3], ["Ru", 5.38, -10.88, 7.42], ["Ru", 4.04, -10.1, 9.53], ["Ru", 5.39, -10.87, 11.66], ["Ru", 2.69, -7.77, -3.19], ["Ru", 4.03, -8.56, -1.06], ["Ru", 2.7, -7.77, 1.06], ["Ru", 4.03, -8.55, 3.19], ["Ru", 2.69, -7.77, 5.31], ["Ru", 4.03, -8.55, 7.42], ["Ru", 2.69, -7.76, 9.54], ["Ru", 4.03, -8.54, 11.66], ["Ru", 8.07, -17.08, 5.3], ["Ru", 9.41, -17.86, 7.42], ["Ru", 1.36, -5.44, 1.07], ["Ru", 2.69, -6.22, 3.19], ["Ru", 1.35, -5.44, 5.31], ["Ru", 2.69, -6.22, 7.42], ["Ru", 6.73, -14.76, 1.06], ["Ru", 8.07, -15.53, 3.18], ["Ru", -0.01, -3.1, 1.07], ["Ru", 1.35, -3.88, 3.17], ["Ru", 5.38, -12.44, -3.18], ["Ru", 6.72, -13.2, -1.06], ["Ru", 9.41, -14.76, 9.54], ["Ru", 0.0, -15.53, 3.17], ["Ru", 8.07, -12.43, 5.3], ["Ru", 9.41, -13.2, 7.42], ["Ru", 8.07, -12.43, 9.54], ["Ru", -1.34, -13.2, 3.17], ["Ru", 6.73, -10.11, 1.06], ["Ru", 8.07, -10.87, 3.19], ["Ru", 6.72, -10.1, 5.3], ["Ru", 8.07, -10.87, 7.42], ["Ru", 6.73, -10.1, 9.54], ["Ru", 8.06, -10.87, 11.66], ["Ru", 6.73, -10.1, 13.78], ["Ru", -2.69, -10.86, 7.41], ["Ru", 5.37, -7.76, -3.19], ["Ru", 5.37, -7.76, 1.07], ["Ru", 6.73, -8.55, 3.18], ["Ru", 5.37, -7.77, 5.3], ["Ru", 6.72, -8.54, 7.42], ["Ru", 5.37, -7.77, 9.54], ["Ru", 6.73, -8.54, 11.67], ["Ru", 5.38, -7.76, 13.78], ["Ru", -4.04, -8.54, 7.42], ["Ru", 4.03, -5.43, -3.18], ["Ru", 5.38, -6.2, -1.06], ["Ru", 4.03, -5.44, 1.06], ["Ru", 5.39, -6.21, 3.19], ["Ru", 4.04, -5.45, 5.3], ["Ru", 5.38, -6.22, 7.43], ["Ru", 4.03, -5.44, 9.55], ["Ru", 5.38, -6.21, 11.66], ["Ru", 9.42, -14.75, 5.3], ["Ru", 10.76, -15.53, 7.42], ["Ru", -2.68, -12.42, 5.29], ["Ru", 4.04, -3.88, -1.07], ["Ru", 2.7, -3.1, 1.06], ["Ru", 4.03, -3.9, 3.19], ["Ru", 2.69, -3.12, 5.3], ["Ru", 4.03, -3.89, 7.43], ["Ru", 8.07, -12.43, 1.07], ["Ru", 9.41, -13.21, 3.19], ["Ru", 1.34, -0.78, 1.06], ["Ru", 2.69, -1.56, 3.17], ["Ru", 8.08, -10.89, -1.05], ["Ru", -0.01, -17.08, 1.05], ["Ru", 6.73, -8.53, -5.3], ["Ru", 10.76, -12.43, 5.3], ["Ru", 1.34, -13.2, -1.06], ["Ru", 9.42, -10.09, 1.07], ["Ru", 10.76, -10.87, 3.18], ["Ru", 9.42, -10.11, 5.3], ["Ru", 10.76, -10.87, 7.42], ["Ru", 9.41, -10.11, 9.54], ["Ru", 0.0, -10.87, 3.18], ["Ru", 8.08, -7.75, -3.19], ["Ru", 9.43, -8.54, -1.05], ["Ru", 8.08, -7.76, 1.07], ["Ru", 9.42, -8.55, 3.18], ["Ru", 8.07, -7.77, 5.3], ["Ru", 9.41, -8.56, 7.41], ["Ru", 8.06, -7.76, 9.54], ["Ru", -1.36, -8.55, 3.19], ["Ru", 1.34, -14.76, 5.3], ["Ru", 8.08, -6.2, -1.06], ["Ru", 6.73, -5.44, 1.05], ["Ru", 8.07, -6.21, 3.19], ["Ru", 6.73, -5.45, 5.31], ["Ru", 8.07, -6.21, 7.42], ["Ru", 6.73, -5.44, 9.55], ["Ru", 8.07, -6.22, 11.66], ["Ru", 12.11, -14.76, 5.3], ["Ru", 2.69, -15.53, -1.06], ["Ru", 5.38, -3.11, 1.04], ["Ru", 6.73, -3.9, 3.17], ["Ru", 5.37, -3.11, 5.31], ["Ru", 6.72, -3.89, 7.44], ["Ru", 10.75, -12.42, 1.07], ["Ru", 12.11, -13.2, 3.18], ["Ru", -1.35, -10.09, 9.53], ["Ru", 9.42, -10.08, -3.17], ["Ru", 10.76, -10.87, -1.07], ["Ru", 12.1, -10.1, 5.29], ["Ru", 2.69, -10.88, -1.06], ["Ru", 10.76, -7.77, 1.06], ["Ru", 12.11, -8.55, 3.18], ["Ru", 10.76, -7.77, 5.31], ["Ru", 1.35, -8.55, -1.06], ["Ru", 9.41, -5.44, 1.05], ["Ru", 10.76, -6.22, 3.17], ["Ru", 9.42, -5.45, 5.3], ["Ru", 10.75, -6.21, 7.41], ["Ru", 9.4, -5.43, 9.55], ["Ru", -0.01, -6.21, 3.2], ["Ru", 2.69, -12.42, 9.55], ["Ru", 9.42, -3.89, 3.16], ["Ru", 9.41, -3.89, 7.43], ["Ru", 8.07, -3.1, 9.53], ["Ru", -1.35, -3.89, 3.19], ["Ru", 6.73, -0.76, 5.31], ["Ru", 8.07, -1.55, 7.43], ["Ru", 12.1, -10.1, 1.07], ["Ru", 13.45, -10.87, 3.18], ["Ru", 5.38, -17.08, 5.3], ["Ru", 12.11, -8.53, -1.05], ["Ru", 13.45, -7.76, 1.06], ["Ru", 4.04, -8.54, -5.31], ["Ru", 6.73, -14.76, 9.54], ["Ru", 13.46, -6.21, 3.17], ["Ru", 12.11, -5.45, 5.28], ["Ru", 2.7, -6.22, -1.06], ["Ru", 10.77, -3.09, 5.29], ["Ru", 4.05, -10.09, 13.78], ["Ru", 10.76, -1.54, 7.42], ["Ru", 14.8, -10.08, 1.06], ["Ru", 5.36, -10.88, -5.31]]}, "run_times": ["relaxations with the learned potential PET-MAD, and not DFT, 4 runs (192 atoms): 22 to 61 s each on 4 vCPUs (AMD EPYC, Intel Xeon).", "PBEsol relaxation, in VASP, 4 runs (192 atoms): 1,039 to 1,529 s each on 32 vCPUs (AMD EPYC, Intel Xeon).", "r²SCAN single point with optical matrix elements, in VASP, 6 runs (192 atoms): 1,785 to 5,663 s each on 32 vCPUs (AMD EPYC, Intel Xeon).", "PBEsol single point with optical matrix elements, in VASP, 6 runs (192 atoms): 1,512 to 2,682 s each on 32 vCPUs (AMD EPYC, Intel Xeon).", "LDA single point with optical matrix elements, in VASP, 6 runs (192 atoms): 1,938 to 4,141 s each on 32 vCPUs (AMD EPYC)."]}